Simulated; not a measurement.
{"formula": "Al2Te4O11", "space_group": "P2_1/c", "property": "spin–orbit splittings at the band edges", "method": {"name": "r²SCAN with spin–orbit coupling", "program": "dft", "known_error": "In our tests on 11 semiconductors with no atom heavier than tellurium, r²SCAN's split-off energies were typically 5% under the measured ones (in Carrier and Wei, arXiv:cond-mat/0403409), while its gaps are usually too narrow, and its spin splittings have had only one test against measurement (Sakano et al., arXiv:1205.3005)."}, "notes": ["The bands, and so the gap, were made self-consistent with spin–orbit coupling, with no atom moved.", "The crystal has an inversion, which with time reversal keeps every level twofold, so no band's spins are split.", "Coordinates of k are in the reciprocal axes of the conventional cell.", "The remaining notes are on the crystal's structure and ground state.", "The gap in r²SCAN is typically 20 to 30% too narrow, by our tests."], "caution": "The crystal's structure or ground state is in some doubt; see the notes after the results.", "values": {"r²SCAN_gap_without_the_coupling_eV": 3.22, "r²SCAN_gap_with_the_coupling_eV": 3.16, "valence_top_at": "zone-boundary point k = (0.5, 0, 0)", "conduction_bottom_at": "zone-boundary point k = (0, 0.5, 0.5)", "valence_spin_splitting_meV": 0, "valence_spin_splitting_coefficient_α_eV_Å": 0, "conduction_spin_splitting_meV": 0, "conduction_spin_splitting_coefficient_α_eV_Å": 0}, "structure": {"cell": {"a": 6.89, "b": 7.521, "c": 9.578, "beta": 100.2}, "sites": [["Al", "4e", 0.182, 0.0026, 0.6136], ["Te", "4e", 0.176, 0.6436, 0.4143], ["Te", "4e", 0.3525, 0.1386, 0.3212], ["O", "2a", 0, 0, 0], ["O", "4e", 0.0347, 0.6298, 0.2309], ["O", "4e", 0.0585, 0.6353, 0.9508], ["O", "4e", 0.2894, 0.1222, 0.7816], ["O", "4e", 0.3302, 0.1462, 0.5126], ["O", "4e", 0.3724, 0.6799, 0.1499]], "relaxed_in": "r²SCAN", "starting_structure": "a calculated one from the Materials Project"}, "ground_state": {"method": "r²SCAN", "program": "dft", "energy_above_hull_meV_per_atom": 0, "magnetic_order": "none"}, "notes_on_the_results": {"notes": ["Without the coupling, neither edge is a threefold level that lies clear of the other bands, so no split-off energy is given.", "The remaining notes are on the crystal's structure and ground state.", "Learned potentials relaxed some other structures of this formula and put them higher, and DFT didn't calculate them, so one may still be lower."]}, "run_times": {"this_property": ["r²SCAN+SOC single point with band energies (34 atoms, 24 k-points, with a search for the band edges over many further k-points): 26 s on 16 vCPUs (AMD EPYC)."]}}